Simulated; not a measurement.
{"formula": "Cd(CH4N2S)2(SCN)2·2H2O", "space_group": "P-1", "property": "Bader charges", "method": {"name": "r²SCAN+rVV10, with Bader's analysis of the density", "program": "our DFT code", "known_error": "In our tests on over 100 crystals, our DFT code's and VASP's mean charges of an element differed by 0.01 e in the median, and by about 0.3 e at most, in perchlorates, where our DFT code's match a calculation with all the electrons."}, "notes": ["Sites are numbered by element in the order of the structure's list, and are given only where an element's atoms differ by 0.05 e or more.", "A Bader charge is not an oxidation state: in a salt it's usually smaller, and in an alloy it also counts how the atoms share the space.", "Our own script averages the atoms' charges, and gives any maximum of the density on a bond between two like atoms of a non-metal or metalloid to those atoms.", "The remaining notes are on the crystal's structure and ground state.", "The gap in r²SCAN+rVV10 is typically 20 to 30% too narrow, by our tests."], "values": {"mean_charges_e": {"Cd": 1.15, "C": 0.81, "O": -1.23, "N": -1.35, "H": 0.52, "S": -0.03}, "charges_of_unlike_sites_e": {"C1": 1.07, "C2": 0.56, "N1": -1.32, "N2": -1.31, "N3": -1.41, "H1": 0.47, "H2": 0.49, "H3": 0.49, "H4": 0.59, "H5": 0.59, "H6": 0.5, "S1": 0.16, "S2": -0.23}, "mean_basin_volumes_Å3": {"Cd": 16.1, "C": 8.3, "O": 19.4, "N": 17.0, "H": 2.7, "S": 28.4}}, "structure": {"cell": {"a": 5.76, "b": 7.15, "c": 8.66, "alpha": 75.14, "beta": 77.95, "gamma": 89.74}, "sites": [["Cd", "1a", 0, 0, 0], ["C", "2i", 0.0767, 0.2039, 0.5646], ["C", "2i", 0.4949, 0.2272, 0.0258], ["O", "2i", 0.3088, 0.5721, 0.6831], ["N", "2i", 0.1527, 0.8458, 0.4002], ["N", "2i", 0.1701, 0.3281, 0.4224], ["N", "2i", 0.3062, 0.1471, 0.0765], ["H", "2i", 0.0651, 0.3797, 0.3423], ["H", "2i", 0.2255, 0.9452, 0.2947], ["H", "2i", 0.2567, 0.7861, 0.4793], ["H", "2i", 0.2858, 0.593, 0.7922], ["H", "2i", 0.3061, 0.4312, 0.6999], ["H", "2i", 0.3475, 0.3639, 0.39], ["S", "2i", 0.2424, 0.6621, 0.0414], ["S", "2i", 0.2591, 0.1133, 0.6981]], "relaxed_in": "r²SCAN+rVV10", "starting_structure": "a measured one from the Crystallography Open Database"}, "ground_state": {"method": "r²SCAN+rVV10", "program": "our DFT code", "energy_above_hull_meV_per_atom": 88, "magnetic_order": "none"}, "notes_on_the_results": {"notes": ["The remaining notes are on the crystal's structure and ground state.", "Its volume ends 5% smaller than in the measured structure from which it began. The calculation leaves out thermal and zero-point expansion."]}, "run_times": {"this_property": ["Our DFT code, r²SCAN+rVV10 single point with Bader charges (29 atoms, 128 k-points): 20 s on 16 vCPUs (AMD EPYC)."]}}